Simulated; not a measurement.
{"formula": "KNa3Au2P2", "space_group": "Pm", "property": "relaxed structure and formation energy", "method": {"name": "r²SCAN", "program": "dft", "known_error": "On compounds other than oxides and halides in our tests, it missed measured formation enthalpies by 0.06 eV per atom and volumes by 1.6% on average. Its competing phases and elements may have used any of our builds. Put on one zero, their energies agreed within 0.13 meV per atom in nine of ten, but about one magnetic run in fifty ended in another state."}, "notes": ["A learned potential took the relaxation's first steps, and DFT finished it. No distortion of lower symmetry was looked for, except any that an order of spins or orbitals brings, so the crystal may be unstable against one.", "The values with spin–orbit coupling rest on a further run, with no atom moved. All the others leave it out.", "The hull is built from a list of measured and predicted phases of these elements, in the same method. Most of those were relaxed by a learned potential and then loosely by DFT, which in a few left the potential's cell as it was.", "In our tests the cohesive energies of 22 transition metals missed by 0.4 eV per atom on average, and a compound carries its elements' errors in proportion.", "A label such as Na1 counts that element's sites, in the structure's order.", "The formation energy is relative to bcc K, bcc Na, fcc Au and black P (measured enthalpies usually start from red P or else from white P, which lies higher).", "Our list of phases has no other structure of this formula, so none was compared."], "caution": "Some of these results are doubtful; see the notes after them.", "values": {"formation_energy_eV_per_atom": -0.552, "energy_above_hull_meV_per_atom": 28, "cohesive_energy_eV_per_atom": 2.76, "band_gap_eV": 0.68, "gap_is_direct": false, "least_direct_gap_eV": 0.89, "density_g_per_cm3": 5.04, "volume_Å3_per_atom": 23.21, "magnetic_order": "none", "formation_energy_with_spin_orbit_eV_per_atom": -0.553, "band_gap_with_spin_orbit_eV": 0.59, "least_direct_gap_with_spin_orbit_eV": 0.81, "dimensions_of_bonding": 3, "is_polar": true, "nearest_neighbours_Å": {"Au–P": 2.39, "Na–P": 2.91, "K–P": 3.1}, "neighbours": {"K": "4 P (1 at 3.10, 1 at 3.18 and 2 at 3.42 Å), 1 Na at 3.16 Å and 4 Au (2 at 3.29 and 2 at 3.35 Å)", "Na1": "4 P (1 at 2.91, 1 at 3.09 and 2 at 3.35 Å), 1 K at 3.16 Å and 2 Au at 3.34 Å [NaP₄, with angles of 85, 112, 123 and 138°]", "Na2": "4 P (1 at 3.09, 1 at 3.11 and 2 at 3.47 Å), 1 Na at 3.19 Å and 4 Au (2 at 3.27 and 2 at 3.34 Å)", "Na3": "4 P (1 at 2.96, 1 at 3.08 and 2 at 3.32 Å), 1 Na at 3.19 Å and 2 Au at 3.28 Å [NaP₄, with angles of 86, 112, 124 and 136°]", "Au": "2 P at 2.39 and 2.42 Å (177° apart) and 2 Au at 2.89 and 2.98 Å", "P1 and P2": "2 Au at 2.39 to 2.42 Å (74 to 77° apart), 6 Na at 2.91 to 3.47 Å and 2 K at 3.10 to 3.42 Å"}, "lowest_mixture_of_other_formulas": [{"formula": "Na2AuP", "space_group": "Cmcm", "share_of_atoms": 0.75, "formation_energy_eV_per_atom": -0.573, "structure_is_by_analogy": true}, {"formula": "K2AuP", "space_group": "Cmcm", "share_of_atoms": 0.25, "formation_energy_eV_per_atom": -0.601, "structure_is_from": "the Materials Project"}], "energy_above_that_mixture_meV_per_atom": 28}, "structure": {"cell": {"a": 5.594, "b": 5.87, "c": 5.827, "beta": 104}, "sites": [["K", "1a", 0, 0, 0], ["Na", "1a", 0.3512, 0, 0.6497], ["Na", "1b", 0.0744, 0.5, 0.3527], ["Na", "1b", 0.7074, 0.5, 0.6952], ["Au", "2c", 0.5377, 0.2535, 0.1767], ["P", "1a", 0.7858, 0, 0.4577], ["P", "1b", 0.269, 0.5, 0.8961]], "relaxed_in": "r²SCAN", "before_relaxation": {"source": "a calculated one from the Open Quantum Materials Database", "space_group": "Pm", "cell": {"a": 5.637, "b": 6.04, "c": 5.798, "beta": 104.71}, "sites": [["K", "1a", 0, 0, 0], ["Na", "1a", 0.3503, 0, 0.6427], ["Na", "1b", 0.0686, 0.5, 0.354], ["Na", "1b", 0.6986, 0.5, 0.706], ["Au", "2c", 0.5348, 0.2541, 0.1772], ["P", "1a", 0.7834, 0, 0.4547], ["P", "1b", 0.2618, 0.5, 0.9011]]}}, "notes_on_the_results": {"notes": ["With a gap as narrow as this crystal's, r²SCAN can put the wrong valley lowest, as it does in Ge.", "Through its 4 P, Na1 shares edges with 6 Na, and corners with 8 Na (Na–P–Na 119 to 138°). Through its 4 P, Na2 shares a face with 1 Na, edges with 2 Na, and corners with 13 Na (Na–P–Na 73 to 159°). Through its 4 P, Na3 shares a face with 1 Na, edges with 4 Na, and corners with 9 Na (Na–P–Na 73 to 159°). That count leaves out K and Au.", "No moments survive from a start with parallel spins.", "The band gap is indirect, from the zone-boundary point k = (0.5, 0, −0.5) to Γ. The least direct gap lies at the zone-boundary point k = (0.5, 0, −0.5). Here k is in the reciprocal axes of the conventional cell.", "At its size, the gap in r²SCAN is typically 20 to 40% too narrow, by our tests, and can be under half the real one."]}, "run_times": {"relaxation_and_ground_state": ["The learned potential PET-MAD, first guess at the structure, which DFT may not use (8 atoms): 13 s on 4 vCPUs (AMD EPYC).", "r²SCAN single point, 4 runs (8 atoms): from 6 s (72 k-points) to 31 s (240 k-points) on 4 vCPUs (Intel Xeon), summing to 75 s.", "r²SCAN relaxation (8 atoms, 96 k-points, 5 steps): 8 s on 16 vCPUs (Intel Xeon).", "r²SCAN single point with band energies (8 atoms, 126 k-points, bands at 221 k-points): 20 s on 16 vCPUs (Intel Xeon).", "r²SCAN single point with band energies (8 atoms, 126 k-points, bands at 21 k-points): 13 s on 4 vCPUs (Intel Xeon).", "r²SCAN+SOC single point with band energies (8 atoms, 72 k-points, bands at 13 k-points): 16 s on 16 vCPUs (Intel Xeon).", "Together these used 18 vCPU-minutes."]}}